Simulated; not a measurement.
{"formula": "Rb4CaU3S12", "space_group": "Im-3m", "property": "band gap", "method": {"name": "HSE06, without phonons or spin–orbit coupling, but for the values that name the coupling", "program": "dft", "known_error": "In our three tests on gaps that end in an empty f level, HSE06 without spin–orbit coupling lay 0 to 1.1 eV above the measured optical gap."}, "notes": ["Whether the gap is direct is left open, since the calculated cell is nearly 4 copies of a smaller one, whose bands it folds together.", "The change that spin–orbit coupling makes to the gap is from HSE06 made self-consistent with it.", "The remaining notes are on the crystal's structure and ground state.", "The ground state's two gaps alone don't show whether spin–orbit coupling has inverted the bands."], "values": {"band_gap_eV": 1.27, "gap_type": null, "least_direct_gap_eV": null, "band_gap_with_spin_orbit_eV": 0.82}, "structure": {"cell": {"a": 10.358}, "sites": [["Rb", "8c", 0.25, 0.25, 0.25], ["Ca", "2a", 0, 0, 0], ["U", "6b", 0, 0.5, 0.5], ["S", "12d", 0.25, 0, 0.5], ["S", "12e", 0.2647, 0, 0]], "relaxed_in": "r²SCAN+rVV10", "starting_structure": "a calculated one from the Alexandria database"}, "ground_state": {"method": "r²SCAN+rVV10", "program": "dft", "energy_above_hull_meV_per_atom": 62, "band_gap_eV": 0.62, "band_gap_with_spin_orbit_eV": 0.3, "magnetic_order": "none"}, "run_times": {"this_property": ["HSE06 single point with band energies, 2 runs (20 atoms): 68 s (3×3×3 k-mesh, bands at 3 k-points) and 3.0 min (2×2×2 k-mesh, bands at 1 k-point) on 16 vCPUs.", "HSE06+SOC single point with band energies, 2 runs (20 atoms, 3×3×3 k-mesh): 13 min (bands at 1 k-point) and 16 min (bands at 2 k-points) on 16 vCPUs (Intel Xeon).", "Together these used 8.8 vCPU-hours."]}}